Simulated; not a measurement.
{"step": "H2O2* → OOH* + H*", "covered_by": "(MeCp)*, 3 in the cell, or 1.9 a nm²", "abbreviations": {"MeCp": "methylcyclopentadienyl, C6H7"}, "face": "Rh(111)", "about": "Part of a network of reactions for the thermal atomic layer deposition of Rh on itself. The slab was cut from the crystal at rev-vdW-DF2's lattice (a = 3.811 Å), and is 6.6 Å thick, with its lowest 50% of atoms held. In rev-vdW-DF2's tests of this slab with Cl, CO and an adatom, a finer k-mesh than the energies' moved an energy of adsorption by up to 0.01 eV (0.6%), a wider cell (where the site was the same) by 0.04 eV (2.1%), and more held layers by 0.06 eV (3.0%), where the percentages are of those energies' mean size. The clean slab has no moment in rev-vdW-DF2, but r²SCAN+rVV10 has a magnetic state that is 3 meV an atom lower, which isn't used.", "method": "Plane-wave PAW DFT in our DFT code. rev-vdW-DF2 made the structures and vibrations, from starts that learned potentials proposed, and r²SCAN+rVV10, optB88-vdW and RPBE are single points on those structures. optB88-vdW is close kin to rev-vdW-DF2, so their agreement shows little. RPBE has no dispersion, so it binds large fragments too weakly, to the slab and to each other. A star marks what is adsorbed. Energies are electronic, with no zero-point energy unless they say so. PET-MAD ran with D3 dispersion. The slab is Rh100, with its lowest 50 atoms held, in a cell of 1.57 nm² by 25 Å, with a dipole correction. Its k-mesh is 2×2 shifted for structures and 3×3 for energies, which are extrapolated from a Gaussian smearing of 0.2 eV. Each energy had a search for lower electronic states. rev-vdW-DF2's also tested for a magnet, and the other methods have spin only where it found one. In a bond or a structure the slab's atoms are marked (s) and the layer's (l), and z is from the slab's highest atom under the layer alone. Atoms count as bonded within 1.22 times the sum of their covalent radii plus 0.1 Å, and hollows of different stacking aren't told apart. Wavenumbers are with the slab held still, so by the reduced mass the stretch of a bond to one of its atoms is too low, by up to about half where that atom is much the lighter. The layer is held still too, so the stretch of a heavy atom's bond to one of its light atoms can be several times too low. The layer's copies are spectators, and whatever the equation names is added to them. Every structure has that same count, which stay whole on the slab but are arranged anew, and its energy is taken against the layer alone, as its own search arranged it, which needn't be the lowest way. What is added can squeeze the spectators into the rest of a small cell, which can cost more than on a wide face at this coverage. Only a metal atom that is added, bare or in a complex, may bond to spectators, and not if one of its ligands is their like. Any other bond to one counts as another species, and so as another step. Whether such a layer would form, or last at a process's temperature, isn't tested here. Each reactant and product is at its lowest found, in a cell of its own with the whole layer.", "the_layer_alone_in_rev-vdW-DF2": {"copies_by_their_bonds": {"C to 1 Rh (×5)": 3}}, "search": "The learned potential PET-MAD began 18 scans and 40 guesses with the bonds half made, tried tops in 64 further arrangements of the spectators, and refined the lowest. DFT tried 4 of its lowest paths, and a lower one may exist. Moves between sites, of the spectators too, are taken to be faster than the step.", "known_errors": ["Against 15 barriers of small molecules on Ru, Rh, Ir and NiAl, derived from measurements (three are those of functionals that match molecular beams, one of them RPBE), the mean absolute error was 0.41 eV (46% of the mean size) in rev-vdW-DF2, 0.50 (55%) in r²SCAN+rVV10, 0.35 (39%) in optB88-vdW and 0.16 (18%) in RPBE. On average rev-vdW-DF2 put the 7 from the gas 0.56 eV (77%) too low, the 5 splittings on the surface 0.29 eV (31%) too low and the 3 recombinations 0.28 eV (22%) too high. In rev-vdW-DF2, 29 differences between them of over 0.2 eV (0.87 on average) were 58% off, and 86% had the right sign. So rev-vdW-DF2 missed our pass mark (0.2 eV and 25%, with differences under 50% off and 85% right in sign). RPBE met it. Trends between faces are barely tested. No measured case had a halogen, a precursor or a large ligand, or was on Mo or a silicide.", "That check is of clean faces. Among spectators only two values were checked, water's binding among O on Ru and CO's barrier to burning among O on Rh (with 0.44 of a layer, against the measured 0.5), and the mean absolute error was 0.18 eV (20% of the mean size) in rev-vdW-DF2, 0.33 (37%) in r²SCAN+rVV10, 0.18 (21%) in optB88-vdW and 0.27 (30%) in RPBE. These are too few for a pass.", "A lower arrangement may exist. A fragment that is no step's reactant has seldom had such a start.", "Of 161 random states and tops on covered faces, a search twice as long from another seed found one lower by over 0.1 eV for 29 (18%), by 1.12 eV at most, and only a higher one for 25. It found one for 1 of the 2 that had none.", "In 14 random cases with no spin in the narrower cells, VASP's r²SCAN+rVV10 gave the saddles' heights over their two ends within 0.008 eV of this program's on average (1.0% of their mean size), and 0.04 eV at worst."], "outcome": "The top is a saddle that was converged on DFT's forces, with a negative curvature along its mode. DFT relaxations from its two sides gave the structures before and after it. Those could stop at 0.05 eV/Å, so either may be a shelf and no true minimum.", "top_above_the_reactants_eV": {"covered": {"r²SCAN+rVV10": 0.52, "optB88-vdW": 0.5, "RPBE": 0.59}}, "top_above_the_free_molecule_eV": {"covered": {"r²SCAN+rVV10": -0.34, "optB88-vdW": -0.26, "RPBE": 0.56, "signs": "differ, but only by RPBE's"}}, "top_above_the_products_eV": {"covered": {"r²SCAN+rVV10": 0.95, "RPBE": 0.69}}, "reaction_energy_eV": {"covered": {"rev-vdW-DF2": -0.35, "r²SCAN+rVV10": -0.43, "optB88-vdW": -0.33, "RPBE": -0.09, "range": "0.34 eV, 113% of their mean size (0.10 eV without RPBE)", "signs": "agree"}}, "rates": {"about": "By transition-state theory, at kT/h over the highest in free energy of the top and the two sides, with no tunnelling, diffusion or count of equivalent paths. Where two fragments meet, a constant is per site, and is to be multiplied by both coverages. The adsorbate's atoms vibrate harmonically on a rigid slab, with imaginary modes and those under 50 cm⁻¹ raised to that, which understates the entropy of what is loosely bound. They leave out the layer's own vibrations and the entropy of its arrangements.", "°C": [200, 300, 400], "forward": {"rev-vdW-DF2_zero_point_change_to_the_top_eV": -0.19, "rev-vdW-DF2_prefactor_over_the_top_at_300_°C_per_s": "3.3e+12", "log10_rate_constant_per_s": {"rev-vdW-DF2": [9.3, 9.9, 10.4], "r²SCAN+rVV10": [9.0, 9.6, 10.1], "optB88-vdW": [9.1, 9.8, 10.2], "RPBE": [8.2, 9.0, 9.6], "range": [1.1, 0.9, 0.8], "range_without_RPBE": [0.3, 0.3, 0.3]}}, "backward": {"rev-vdW-DF2_zero_point_change_to_the_top_eV": -0.05, "rev-vdW-DF2_prefactor_over_the_top_at_300_°C_per_s": "9.4e+12", "log10_rate_constant_per_s": {"rev-vdW-DF2": [4.4, 6.0, 7.1], "r²SCAN+rVV10": [3.3, 5.0, 6.3], "optB88-vdW": [4.5, 6.0, 7.1], "RPBE": [6.1, 7.3, 8.2], "range": [2.8, 2.3, 1.9], "range_without_RPBE": [1.2, 1.0, 0.8]}}, "from_the_gas": {"about": "Of an ideal gas that is trapped at every collision, and then either leaves or takes this step, on 15 sites a nm². It assumes a free way to where the path begins, which may be a ready hole in the layer, so the real chance may be orders of magnitude lower.", "collisions_per_site_and_s_at_10_Pa": [14000.0, 13000.0, 12000.0], "log10_chance_per_collision_if_the_way_in_is_free": {"rev-vdW-DF2": [-0.1, -0.2, -0.4], "r²SCAN+rVV10": [0.0, 0.0, -0.1], "optB88-vdW": [0.0, -0.1, -0.3], "RPBE": [-7.6, -6.8, -6.1], "range": [7.6, 6.8, 6.0], "range_without_RPBE": [0.1, 0.2, 0.3]}}}, "in_rev-vdW-DF2": {"apart": {"H2O2*": "O to 1 Rh", "H*": "H to 3 Rh", "OOH*": "O to 2 Rh"}, "along_the_path": {"before": {"eV_against_the_top_on_the_structures_mesh": -0.47, "parting_O3–H4_Å": 0.99, "bonded": "O to 1 Rh"}, "top": {"eV_against_the_top_on_the_structures_mesh": 0.0, "parting_O3–H4_Å": 1.48, "bonded": "O to 1 Rh; H to 1 Rh"}, "after": {"eV_against_the_top_on_the_structures_mesh": -0.57, "parting_O3–H4_Å": 3.17, "bonded": "O to 1 Rh; H to 3 Rh"}}, "at_the_top": {"bonds_to_the_slab_Å": {"O3–Rh(s)": [2.09], "H4–Rh(s)": [1.71]}, "own_bonds_Å": {"O1–H2": 1.0, "O1–O3": 1.48}, "bader_charge_e": -0.37, "bader_charges_e": {"O1": -0.58, "O3": -0.44, "H4": 0.15}, "work_function_eV": {"the_layer_alone": 3.85, "with_it": 4.13}, "wavenumbers_cm-1": "584i 81 99 221 242 293 382 603 729 969 1303 3135", "to_the_nearest_spectators_Å": ["H4–H(l) 2.46", "O3–H(l) 2.55", "O3–H(l) 3.30"], "structure_Å": "O1 0.00 0.00 2.63; H2 -0.62 0.17 1.86; O3 1.22 -0.43 1.91; H4 1.89 0.69 1.21; Rh(s) 0.93 -0.72 -0.14; Rh(s) 2.29 1.62 -0.17; H(l) 0.96 2.64 2.39; H(l) 1.06 -2.94 2.28; H(l) 4.43 -0.21 2.65"}}, "notes": ["Some of the clean face's values are from a cell of another width.", "The clean face's top is no saddle."], "doubts": ["The barrier to getting through the layer from the gas has no estimate here, and may be what limits this step.", "Some of these results are doubtful; see the notes after them."], "notes_on_the_results": {"doubts": ["In rev-vdW-DF2 3 of 4 starts of OOH* didn't stay as they were. The lowest of those became OH* + O*, 2.53 eV below the given state, which may be short-lived."]}, "run_times": ["a search for a fragment's layers with the learned potential PET-MAD (191 atoms): 3,828 s on 16 vCPUs (AMD EPYC).", "anneals by molecular dynamics, and relaxations with a learned potential, and not DFT (139 atoms): 109 s on one shared H100.", "relaxations with a learned potential, and not DFT (139 atoms): 2 s on one shared H100.", "rev-vdW-DF2 relaxation of a slab in our DFT code, 4 runs (139 atoms): 261 to 433 s each on 16 vCPUs (AMD EPYC).", "a run of our DFT code that needed more memory (139 atoms): 1,418 s on 16 vCPUs (AMD EPYC).", "rev-vdW-DF2 single point on a slab in our DFT code, with a search for lower electronic states (139 atoms): 635 s on 32 vCPUs (AMD EPYC).", "a search for a fragment's poses with the learned potential PET-MAD (104 atoms): 312 s on 16 vCPUs (Intel Xeon).", "a search for a step's saddles with the learned potential PET-MAD, 2 runs (104 to 143 atoms): 1,039 to 1,473 s each on 16 vCPUs (Intel Xeon).", "a search for a fragment's poses among spectators with the learned potential PET-MAD (143 atoms): 417 s on 16 vCPUs (AMD EPYC).", "rev-vdW-DF2 search for a saddle and its ends in our DFT code, with the learned potential PET-MAD choosing the steps (143 atoms): 12,850 s on 16 vCPUs (Intel Xeon).", "rev-vdW-DF2 single point on a slab in our DFT code, with a search for lower electronic states, 3 runs (139 to 143 atoms): 92 to 1,864 s each on 16 vCPUs (AMD EPYC, Intel Xeon).", "r²SCAN+rVV10 single point on a slab in our DFT code, with a search for lower electronic states, 2 runs (139 to 143 atoms): 535 to 1,041 s each on 16 vCPUs (Intel Xeon).", "optB88-vdW single point on a slab in our DFT code, with a search for lower electronic states, 2 runs (139 to 143 atoms): 456 to 520 s each on 16 vCPUs (Intel Xeon).", "RPBE single point on a slab in our DFT code, with a search for lower electronic states, 2 runs (139 to 143 atoms): 117 to 122 s each on 16 vCPUs (AMD EPYC, Intel Xeon).", "rev-vdW-DF2 force constants of an adsorbate by finite differences in our DFT code (143 atoms): 1,881 s on 16 vCPUs (Intel Xeon)."]}